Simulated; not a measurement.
{"formula": "Cs2CaH2F2", "space_group": "I4/mmm", "property": "orbital make-up of the electronic states", "method": {"name": "r²SCAN, with Löwdin's projections of the states", "program": "our DFT code", "known_error": "In our tests on 61 crystals, our DFT code and VASP agreed within 0.05 eV on a centre and 1 point on a share nine times in ten, but another choice of orbitals often changes a share by 10 to 60% of itself, and typically moves a centre by 0.1 eV, or by 0.3 for an early metal's d and 0.7 for a metal's p."}, "notes": ["Our DFT code projects the states on free atoms' orbitals, made orthogonal by Löwdin's method, and our own script averages over energy, so counts and shares are approximate.", "A shell's centre is the mean energy of the middle 80% of its filled states, over all its element's atoms, and its marks are the means around their 10% and 90% points. Its count includes its share of the bonds, so a formally empty shell has one too.", "What a shell has below the lowest energy that is counted, as in the 2s bands of N, O and F, is left out, so its count can be short.", "Energies are from the valence-band top, and states are counted down to −12 eV, or −17 for Cs 5p. A shell may have gaps between its marks, so its centre is a mean and needn't be a level. Weight in a distant band can pull a mark far out, and the centre too.", "The shares of the highest filled and the lowest empty state are means over any states that are degenerate with them. Those within 0.3 eV can differ, since a flatter band nearby can outweigh that state.", "The empty d shell of Ca is projected on for the shares, and not for the counts.", "The empty d shell of Cs isn't projected on, so the other atoms' shares take in part of that weight.", "The d shell of Ca is wide enough to take in part of the neighbours' states, so its weight in the filled states can be too high.", "These states are calculated without spin–orbit coupling, which would split Cs 5p.", "The remaining notes are on the crystal's structure and ground state.", "The gap in r²SCAN is typically 20 to 30% too narrow, by our tests."], "caution": "Some of these results are doubtful; see the notes after them.", "structure": {"cell": {"a": 4.535, "c": 15.386}, "sites": [["Cs", "4e", 0, 0, 0.3551], ["Ca", "2a", 0, 0, 0], ["H", "4e", 0, 0, 0.1497], ["F", "4c", 0, 0.5, 0]], "relaxed_in": "r²SCAN", "starting_structure": "a calculated one from the Open Quantum Materials Database"}, "values": {"filled_shells": {"Cs 5p": {"electrons_per_atom": 6.0, "centre_eV": -7.9, "lower_mark_eV": -8.2, "upper_mark_eV": -7.5}, "H 1s": {"electrons_per_atom": 1.6, "centre_eV": -0.58, "lower_mark_eV": -1.1, "upper_mark_eV": -0.2}, "F 2p": {"electrons_per_atom": 5.8, "centre_eV": -4.18, "lower_mark_eV": -4.8, "upper_mark_eV": -3.8}}, "shares_within_0.3_eV_of_the_valence_band_top_percent": {"H 1s": 86, "F 2p": 1, "the rest": 13}, "shares_within_0.3_eV_of_the_conduction_band_bottom_percent": {"Ca 3d": 5, "F 2p": 1, "H 1s": 1, "the rest": 92}, "shares_of_the_highest_filled_state_percent": {"H 1s": 91, "the rest": 9}, "shares_of_the_lowest_empty_state_percent": {"Ca 3d": 1, "F 2p": 1, "the rest": 98}}, "ground_state": {"method": "r²SCAN", "program": "our DFT code", "energy_above_hull_meV_per_atom": 0, "magnetic_order": "none"}, "notes_on_the_results": {"notes": ["The highest energy at which Cs 5p holds most of the states is −7.60 eV, and the next band begins 2.45 eV above that.", "The rest of the states lies in shells that aren't named, such as most elements' outer s, or in no orbital, as between the atoms. At the conduction-band bottom it is so large that the named shells are a poor description. Most metals' empty p shells aren't projected on, so their neighbours' counts and shares take in part of that weight."]}, "run_times": {"this_property": ["Our DFT code, r²SCAN single point with density of states, 2 runs (7 atoms, 6×6×6 k-mesh, 13×13×13 k-mesh for the density of states): 9 to 13 s each on 16 vCPUs (Intel Xeon).", "Of these, the runs added for the analysis of the shells (methods run: r²SCAN) used 2.4 vCPU-minutes.", "Of these, the runs added for the analysis of the band edges (methods run: r²SCAN) used 3.5 vCPU-minutes.", "A calculation may also rest on runs that weren't added for it."]}}